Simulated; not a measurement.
{"formula": "BiMgF5", "space_group": "C2/c", "property": "dielectric response", "method": {"name": "r²SCAN perturbation theory, at 0 K", "program": "dft", "known_error": "In our tests of r²SCAN on salts of Pb or Bi, without spin–orbit coupling, the static permittivity was typically 17% from the measured one and up to 68% (12 crystals), and no electronic permittivity under 10 was compared with a measurement."}, "notes": ["The indices and the reflectance, at normal incidence, hold well below the gap and above the vibrations, and the polarisability is by Clausius and Mossotti's relation. A single permittivity is a mean over directions, and the single index and the reflectance follow from the mean electronic permittivity. The principal indices are listed lowest first, and the birefringence is their spread.", "Tensors have x along a and y in the plane of a and b, and a Born tensor is that of the atom at its site's listed position, with a row for each direction of the field. An element's sites are numbered in the structure's order.", "The listed frequencies are harmonic, at Γ and transverse, with each degenerate set given once. Stability away from Γ wasn't calculated.", "The remaining notes are on the crystal's structure and ground state.", "Without spin–orbit coupling, the gap in r²SCAN of a compound of Pb, Bi or Po can be far wider than the real one, as it is in PbTe and Bi₂Te₃.", "With spin–orbit coupling a gap in r²SCAN is usually too narrow, so it needn't be nearer the real one than the gap without."], "caution": "Some of these results are doubtful; see the notes after them.", "structure": {"cell": {"a": 9.099, "b": 6.634, "c": 7.668, "beta": 114.81}, "sites": [["Bi", "4e", 0, 0.4455, 0.25], ["Mg", "4a", 0, 0, 0], ["F", "4e", 0, 0.0831, 0.25], ["F", "8f", 0.002, 0.3018, 0.9577], ["F", "8f", 0.2353, 0.006, 0.6182]], "relaxed_in": "r²SCAN", "starting_structure": "a calculated one from the Alexandria database"}, "values": {"static_permittivity": 11.7, "electronic_permittivity": 2.41, "ionic_permittivity": 9.27, "refractive_index": 1.55, "principal_refractive_indices": [1.53, 1.536, 1.59], "birefringence": 0.061, "reflectance_below_the_gap": 0.047, "electronic_polarisability_Å3_per_formula_unit": 8.02, "static_permittivity_tensor": [[8.64, 0, -5.23], [0, 8.74, 0], [-5.23, 0, 17.7]], "electronic_permittivity_tensor": [[2.39, 0, -0.06], [0, 2.34, 0], [-0.06, 0, 2.5]], "born_charges_e": [{"site": "Bi", "mean": 4.03, "tensor": [[4.05, 0, -0.25], [0, 3.55, 0], [-0.25, 0, 4.48]]}, {"site": "Mg", "mean": 2.29, "tensor": [[2.35, -0.06, 0.2], [-0.23, 2.49, 0.34], [0.19, 0.09, 2.03]]}, {"site": "F1", "mean": -1.21, "tensor": [[-0.8, 0, 0.15], [0, -1.76, 0], [0.15, 0, -1.07]]}, {"site": "F2", "mean": -1.37, "tensor": [[-0.82, -0.15, 0.59], [-0.12, -1.47, 0.27], [0.59, 0.32, -1.82]]}, {"site": "F3", "mean": -1.19, "tensor": [[-1.99, -0.21, -0.64], [-0.16, -0.67, -0.01], [-0.64, -0.07, -0.9]]}], "infrared_active_frequencies_cm-1": [84, 98, 100, 113, 127, 174, 186, 187, 219, 227, 275, 296, 319, 334, 335, 368, 389, 433, 458, 470, 552], "permittivity_that_each_adds": [1.1, 0.19, 1.2, 2.52, 0.67, 0.19, 0.48, 0.01, 0.74, 0.66, 0.08, 0.14, 0.12, 0.01, 0.14, 0.11, 0.24, 0.0, 0.58, 0.07, 0.0], "other_optical_frequencies_cm-1": [24, 41, 56, 97, 110, 140, 154, 196, 219, 226, 232, 240, 256, 338, 363, 372, 493, 517], "highest_polar_longitudinal_frequency_cm-1": 616}, "ground_state": {"method": "r²SCAN", "program": "dft", "energy_above_hull_meV_per_atom": 61, "magnetic_order": "none"}, "notes_on_the_results": {"notes": ["Of the 9.27 that the ions add to the mean permittivity, 2.52 comes from the vibration at 113 cm⁻¹ (kinetic energy 79% F and 12% Bi), 1.20 from that at 100 cm⁻¹ (91% F) and 1.10 from that at 84 cm⁻¹ (74% F and 21% Bi). The polar vibrations' mean frequency, weighted by what each adds and taken over inverse squares, is 125 cm⁻¹.", "The lowest optical vibration's kinetic energy is 97% F, and the highest one's 76% F and 24% Mg.", "The lowest vibration at Γ, at 24 cm⁻¹, is too near zero to tell whether the crystal would distort.", "The structure's symmetry forbids piezoelectricity.", "The remaining notes are on the crystal's structure and ground state.", "Learned potentials relaxed some other structures of this formula and put them higher, and DFT didn't calculate them, so one may still be lower."]}, "run_times": {"this_property": ["r²SCAN DFPT Γ-point phonons, permittivity and Born charges with their ground state (14 atoms, 48 k-points, further k-points of its own for the field's response): 28 s on 16 vCPUs (AMD EPYC)."]}}